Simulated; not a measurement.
{"formula": "MgNi2TeO6", "space_group": "P2_1/c", "property": "band gap and magnetic moments under pressure", "method": {"name": "r²SCAN+U (U = 2.4 eV on Ni), from cells of slightly less and more volume with the shape and atoms relaxed, at 0 K", "program": "dft", "known_error": "In our tests of r²SCAN on nine mostly stiff crystals without moments, the gap's dE/d ln V was on average 1.0 eV from the measured one and its dE/dP 7 meV per GPa, though a soft crystal's error per GPa can be many times that, and those tests say nothing of a magnet's slopes."}, "notes": ["The slopes leave out spin–orbit coupling, which can change them.", "The remaining notes are on the crystal's structure and ground state.", "In our tests on oxides of divalent Mn or Ni, the gap in r²SCAN with a U was mostly too narrow, by up to 1.8 eV.", "r²SCAN+U can choose the wrong magnetic order, or give one to a crystal that really has none."], "structure": {"cell": {"a": 5.149, "b": 5.248, "c": 9.221, "beta": 123.11}, "sites": [["Mg", "2a", 0, 0, 0], ["Ni", "4e", 0.2022, 0.0445, 0.7055], ["Te", "2d", 0.5, 0, 0.5], ["O", "4e", 0.1476, 0.1799, 0.4672], ["O", "4e", 0.2185, 0.7115, 0.3947], ["O", "4e", 0.4111, 0.1039, 0.277]], "relaxed_in": "r²SCAN+U (U = 2.4 eV on Ni)", "starting_structure": "a calculated one from the Alexandria database"}, "values": {"gap_slope_with_pressure_meV_per_GPa": 38.4, "gap_slope_with_log_volume_eV": -5.37, "least_direct_gap_slope_with_log_volume_eV": -5.24, "log_moment_slope_with_log_volume": 0.03, "hydrostatic_bulk_modulus_GPa": 140}, "ground_state": {"method": "r²SCAN+U", "program": "dft", "energy_above_hull_meV_per_atom": 68, "band_gap_eV": 3.03, "band_gap_with_spin_orbit_eV": 3.03, "magnetic_order": "antiferromagnetic"}, "notes_on_the_results": {"notes": ["With 2% less and more volume (steps of 0.02 in ln V), and the shape and atoms relaxed, in the same magnetic order, the pressure changes by +2.96 and −2.63 GPa, which is a bulk modulus of 140 GPa. Each 1% of volume changes a by 0.23%, b by 0.20% and c by 0.48%, and the angles too.", "The r²SCAN+U gap changes by +110 meV when squeezed and by −105 meV when stretched, so dE/d ln V is −5.37 eV and dE/dP is 38.4 meV per GPa.", "The least direct gap changes by +107 meV when squeezed and by −102 meV when stretched, so its dE/d ln V is −5.24 eV and its dE/dP is 37.5 meV per GPa.", "The integral of the spin density's size, which is 0.39 μB per atom, changes by −0.06% when squeezed and by +0.06% when stretched, so d ln m/d ln V is 0.03.", "The remaining notes are on the crystal's structure and ground state.", "The crystal lies 68 meV per atom above another structure of this formula, one from our own calculations in space group R3."]}, "run_times": {"this_property": ["r²SCAN+U relaxation in a fixed cell, 9 runs (20 atoms, 200 k-points, spin-polarised): from 36 s (1 step) to 99 s (5 steps) on 16 vCPUs (AMD EPYC), summing to 10 min.", "r²SCAN+U single point with band energies, 3 runs (20 atoms, 200 k-points, spin-polarised): from 44 s (bands at 55 k-points) to 45 s (bands at 69 k-points) on 16 vCPUs (AMD EPYC), summing to 2.2 min.", "Together these used 3.3 vCPU-hours."]}}